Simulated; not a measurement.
{"formula": "C5H4CoNO3P", "space_group": "P2_1/c", "property": "magnetic ground state among collinear orders", "method": {"name": "r²SCAN+rVV10", "program": "dft", "known_error": "On insulators without a U in our tests, it told rightly whether a magnet has a net moment or is an antiferromagnet in 124 of 135, missed measured ordered moments by 0.4 μB on average, and gave an order to 9 of 22 that really have none. Its competing phases and elements may have used any of our builds. Put on one zero, their energies agreed within 0.13 meV per atom in nine of ten, but about one magnetic run in fifty ended in another state."}, "notes": ["The moments are spins alone, and a site's is that within a sphere whose radius is about 0.4 of its atom's shortest bond.", "A label such as O1 counts that element's sites, in the structure's order.", "Without a U, the gap in r²SCAN+rVV10 of a compound with moments on an open d shell can be several times too narrow."], "caution": "Some of these results are doubtful; see the notes after them.", "values": {"magnetic_order": "ferrimagnetic", "kind_of_order_is_decided_in_this_method": false, "net_moment_μB_per_formula_unit": 1.5, "magnetisation_T": 0.11, "site_moments_μB": {"N": [0.03, -0.03], "Co": [2.44, -2.44], "O1": [0.05, -0.05], "O2": [0.05, -0.04], "O3": [0.05, -0.04]}, "list_of_orders": [{"order": "spins opposed in all of the Co–Co pairs at 4.95 Å, all at 5.10 Å and all at 6.38 Å", "energy_meV_per_magnetic_atom": -1.3}, {"order": "spins opposed in all of the Co–Co pairs at 4.95 Å, all at 5.10 Å and none at 6.38 Å", "energy_meV_per_magnetic_atom": -1.0}, {"order": "spins opposed in all of the Co–Co pairs at 4.95 Å, none at 5.10 Å and none at 6.38 Å", "energy_meV_per_magnetic_atom": -1.0}, {"order": "spins opposed in all of the Co–Co pairs at 4.95 Å, none at 5.10 Å and all at 6.38 Å", "energy_meV_per_magnetic_atom": -0.8}, {"order": "the ground state's order (spins opposed in half of the Co–Co pairs at 4.95 Å, none at 5.10 Å and half at 6.38 Å)", "energy_meV_per_magnetic_atom": -0.5}, {"order": "parallel spins", "energy_meV_per_magnetic_atom": 0}]}, "structure": {"cell": {"a": 5.095, "b": 14.837, "c": 9.504, "beta": 118.65}, "sites": [["N", "4e", 0.2211, 0.1019, 0.1509], ["H", "4e", 0.0263, 0.5533, 0.0895], ["H", "4e", -0.0025, 0.1769, 0.2441], ["H", "4e", 0.1684, 0.6, 0.8928], ["H", "4e", 0.434, 0.0174, 0.0675], ["Co", "4e", 0.2125, 0.2031, 0.0084], ["C", "4e", 0.0763, 0.041, 0.3357], ["C", "4e", 0.0932, 0.1115, 0.2448], ["C", "4e", 0.1885, 0.5428, 0.8272], ["C", "4e", 0.3218, 0.5534, 0.7294], ["C", "4e", 0.3342, 0.0212, 0.1451], ["P", "4e", 0.4553, 0.6626, 0.7066], ["O", "4e", 0.1935, 0.7277, 0.6586], ["O", "4e", 0.2854, 0.1875, 0.6299], ["O", "4e", 0.4523, 0.1504, 0.9229]], "relaxed_in": "r²SCAN+rVV10", "starting_structure": "a measured one from the Crystallography Open Database"}, "ground_state": {"method": "r²SCAN+rVV10", "program": "dft", "energy_above_hull_meV_per_atom": 198}, "notes_on_the_results": {"notes": ["By their coarse meshes of k-points, the list's energies can be several meV off.", "The magnetic order is undecided, since the lowest states are too close to rank with confidence. One of them has opposed spins and no net moment, and the values are for another. Spins are opposed in half of the Co–Co pairs at 4.95 Å and in none at 5.10 Å.", "No state is clearly lower than this one, of those found from 14 collinear starts. The list's distances and energies, per Co, are from rougher runs with fewer k-points, on the structure relaxed from parallel spins. With the full k-points, and relaxed only where that promised a gain, this state lies 0.5 meV per Co below parallel spins. Relaxing this order promised next to no gain, so its structure is the one to which the parallel start relaxed. The gap depends on the order: in r²SCAN+rVV10 and on the same k-points, another state, with opposed spins and no net moment, has a gap that is 0.19 eV wider. In the rougher runs, an opposed order at −1.0 meV per Co has a gap in r²SCAN+rVV10 that is 0.26 eV wider than parallel spins'. The list leaves out further states, from −0.7 up."]}}